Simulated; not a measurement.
{"material": "amorphous La₄₉Hf₃₁Al₂₀ oxide", "nominal_atomic_percent": {"Al": 7.53, "Hf": 11.68, "La": 18.46, "O": 62.34}, "how_its_cells_were_made": "The learned potential PET-MAD-S 1.6 cooled 6 melts of about 100 atoms (starting temperature 4300 to 4500 K) at 95 to 98 K/ps, with its pressure corrected to DFT's, to 45% of their starting temperature, and then to 300 K in a few ps. VASP, in r²SCAN+rVV10 without spin, then relaxed each glass's atoms and volume at 0 K. Springs kept the hot anions from pairing. So fast a quench leaves more disorder than a real glass has, and the composition may really crystallise or unmix.", "cell": "Number 6 of 6. One cell's values scatter about the glass's.", "atoms_in_the_cell": {"Al": 7, "Hf": 12, "La": 19, "O": 63}, "structure": {"method": "A learned potential's quench, last relaxed in r²SCAN+rVV10 by our DFT code.", "cubic_cell_side_angstrom": 11.29, "positions_angstrom": {"Al": [[7.03, 1.66, 10.54], [9.03, 7.36, 3.06], [5.5, 3.38, 1.08], [4.78, 2.38, 3.75], [5.33, 4.93, 5.81], [6.77, 9.54, 1.84], [7.01, 9.74, 10.06]], "Hf": [[7.8, 4.09, 3.56], [3.17, 6.72, 9.61], [9.33, 7.77, 9.64], [3.16, 7.4, 1.97], [6.15, 7.57, 7.83], [7.42, 0.9, 3.79], [0.72, 5.21, 8.14], [1.56, 9.64, 10.73], [1.56, 11.02, 7.07], [0.27, 8.39, 7.39], [1.49, 0.91, 3.63], [4.98, 4.0, 9.16]], "La": [[0.09, 6.09, 0.75], [8.47, 9.87, 6.06], [10.6, 2.46, 5.98], [6.66, 6.27, 0.24], [4.0, 11.16, 1.57], [2.11, 3.94, 2.99], [9.92, 9.82, 1.32], [4.44, 11.11, 9.16], [10.1, 0.22, 9.4], [0.87, 8.99, 4.09], [2.98, 2.69, 6.74], [1.88, 2.5, 10.46], [9.42, 3.72, 9.69], [2.61, 6.51, 5.66], [5.95, 7.43, 4.04], [4.5, 10.29, 5.16], [7.21, 2.08, 6.9], [9.27, 5.96, 6.05], [10.51, 1.98, 1.53]], "O": [[5.13, 6.3, 9.25], [3.52, 7.86, 3.98], [11.09, 8.24, 10.77], [5.7, 1.77, 0.4], [3.86, 4.58, 4.93], [7.94, 10.71, 2.51], [1.73, 6.28, 2.82], [2.79, 0.0, 10.75], [6.5, 0.19, 5.66], [2.08, 1.57, 1.8], [10.61, 6.78, 8.3], [2.34, 9.1, 1.3], [4.94, 4.44, 11.1], [1.37, 4.34, 6.38], [8.52, 2.32, 2.87], [8.78, 9.74, 10.52], [5.43, 3.78, 7.11], [5.9, 9.41, 8.6], [1.85, 6.98, 8.05], [9.14, 6.04, 10.81], [7.86, 6.68, 7.65], [11.12, 10.02, 6.13], [9.2, 1.78, 7.95], [8.61, 7.99, 4.63], [0.44, 4.7, 9.98], [0.29, 2.6, 3.72], [6.88, 0.26, 9.49], [1.19, 1.03, 5.65], [0.11, 10.97, 0.07], [5.45, 9.49, 2.96], [5.03, 6.85, 1.79], [4.33, 3.32, 2.35], [3.17, 8.7, 9.78], [3.24, 1.99, 4.46], [10.57, 7.92, 2.47], [4.07, 2.25, 9.06], [6.05, 9.88, 0.28], [2.92, 4.67, 8.8], [3.54, 0.18, 7.02], [7.29, 7.88, 9.89], [0.88, 9.96, 8.73], [2.7, 10.59, 3.66], [9.59, 9.08, 8.01], [6.26, 8.69, 6.04], [8.67, 1.73, 11.12], [5.38, 0.8, 3.23], [2.49, 6.48, 0.16], [1.3, 1.43, 8.24], [9.06, 5.63, 3.21], [10.28, 4.31, 7.6], [8.87, 0.8, 5.22], [6.88, 4.3, 1.71], [7.73, 7.99, 1.96], [11.02, 2.17, 10.41], [0.48, 3.9, 1.27], [8.73, 3.74, 5.41], [6.71, 5.38, 4.82], [0.18, 7.21, 5.72], [6.88, 3.13, 9.43], [6.35, 2.76, 4.48], [11.25, 10.98, 3.04], [4.88, 6.51, 6.52], [2.19, 9.11, 6.32]]}}, "density": {"method": "The volume that VASP's r²SCAN+rVV10 gave after the learned potential's quench.", "known_error": "It was 4% from the measured density (root mean square) in 45 oxide glasses and dense films.", "g_per_cm3": 6.9}, "thermal_conductivity": {"method": "Calculated by the harmonic theory of Allen and Feldman, in r²SCAN+rVV10 without spin, by our plane-wave PAW DFT code. That relaxed the cell's atoms again at its volume, to 0.003 eV/Å, and found its force constants by perturbation theory, at 500 eV and Γ. They were interpolated to 4×4×4 wavevectors, with the long-ranged forces of the Born charges. A mode's diffusivity sums its couplings to the others by the heat flux, and we gave that sum's delta function a Gaussian's standard deviation of 0.96 meV, which is four spacings of the lower half of the modes. The modes have Bose–Einstein statistics, and the structure is frozen at every temperature. Anharmonicity, the long free paths of sound waves, any electrons' heat and a film's interfaces are left out.", "known_error": "It usually reads low, and it failed its check on films. For about 55 bulk oxide glasses at room temperature, it gave a median 0.8 of the measured value, and 0.65 to 1.1 for eight in ten. About a quarter of those were measured as diffusivities, which we multiplied by our own heat capacities. For 19 oxide and nitride films the median was 0.8 too, but that range was 0.5 to 1.6, and it predicted the changes between one laboratory's films no better than assuming none. In–Zn and In–Ga–Zn oxides read 0.45 to 0.75, and no oxide of Hf or Zr could be checked. Other temperatures are nearly unchecked, and the cold values can be much lower still, as Si₃N₄'s was at 100 K.", "cautions": ["Some of these results are doubtful; see the notes after them."], "at_300_k_w_per_m_k": 0.795, "along_x_y_and_z_at_300_k_w_per_m_k": [0.761, 0.831, 0.792], "by_temperature_w_per_m_k": {"100 K": 0.425, "150 K": 0.573, "200 K": 0.676, "250 K": 0.747, "300 K": 0.795, "400 K": 0.853, "500 K": 0.885, "600 K": 0.904}, "notes_on_the_results": {"cautions": ["In this cell, the Bragg reflections are near or over our limit for a glass, so there may be some crystalline order."]}}, "dielectric_response": {"method": "Perturbation theory in r²SCAN+rVV10 by our DFT code, on a shifted 2×2×2 mesh, with the ions' part from the harmonic modes at Γ. One soft mode can dominate that part in a cell.", "known_error": "These weren't themselves checked against measurements. In 356 oxide cells both constants were a median 2% above those of a method in VASP, whose static constant erred by about 25% against measured oxides. That one was 1.6 to 1.8 times too high for five of nine films with much La or Zr, and only 0.4 to 0.6 of the four highest measured constants, those of Nb₂O₅, SrTa₂O₆, LaLuO₃ and a bismuth borate.", "electronic_dielectric_constant": 4.09, "static_dielectric_constant": 24.7, "mean_born_charges_e": {"Al": 2.74, "Hf": 4.7, "La": 4.14, "O": -2.45}}, "run_times": ["r²SCAN+rVV10 relaxation, perturbation theory with a field and Allen–Feldman sums in our DFT code (101 atoms): 775 s on 16 vCPUs (AMD EPYC)."]}